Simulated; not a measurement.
{"reaction": "[Ru(OH)₄(H₂O)₂] + C₄H₆O₆ ⇌ [Ru(C₄H₃O₆)(OH)(H₂O)₂] + 3 H₂O", "what": "Exchange of hydroxide, oxide or water for C₄H₆O₆, to give Ru(IV) with 1 × L-tartrate, at a net charge of 0", "ligand": {"name": "L-tartrate", "as_a_neutral_molecule": "C₄H₆O₆", "SMILES_without_its_movable_protons,_and_with_its_donors_numbered": "[O-:2]C(=[O:3])[C@H]([O-:1])[C@@H]([O-:6])C([O-:4])=[O:5]"}, "about": "An equilibrium in water at 25 °C and infinite dilution, of the sort that decides what wet etches, cleans and polishes dissolve and keep in solution. A complex here has one central atom, and is given in its lowest form found, with whatever number of bound waters that has. Ions and ligands are crossed to fill series, so many of these species would really precipitate, polymerise or react further, or form too slowly to be seen, and none of that is considered.", "series": ["Exchange of hydroxide, oxide or water for C₄H₆O₆, to give M(IV) with 1 × L-tartrate, at a net charge of 0", "Exchange of hydroxide, oxide or water for L, with a charge of 0, to give Ru(IV) with 1 × L, at a net charge of 0", "Exchange of hydroxide, oxide or water for C₄H₆O₆, to give Ru(IV) with n × L-tartrate, at a net charge of 0", "Exchange of hydroxide, oxide or water for C₄H₆O₆, to give Ru(IV) with 1 × L-tartrate, at a net charge of q"], "method": {"solvent": "There are two models of the water, both inside a continuum. The fuller one gives each solute 12 explicit outer waters, beyond any that are bound to its centre. The other has no outer waters. The continuum has no hydrogen bonds, and hydrates small or highly charged ions too weakly, so without outer waters a reaction that neutralises charge is often too favourable by many powers of ten.", "structures": "The learned potential OrbMol-v2, with a cheap continuum and corrections from DFT, searched the number of bound waters, the donors, the protons' places, the shape and the conformation. The lowest forms were then relaxed in B3LYP-D4 by PySCF, in C-PCM water with SMD's radii, with def2-SVP on H to F, def2-TZVP on heavier atoms (less the main groups' f functions), and diffuse functions on N, chalcogens and halogens. They were ranked by their free energy in ωB97M-V, the main method, less 8 kJ/mol for each bound water, which is our estimate of its gain from outer waters. The lowest was given outer waters, as were any close second and any likely form with one or two more bound waters, which may last only among outer ones. The lowest of those was then taken, by that method and the potential's vibrations, or by DFT's own where those were in doubt. It's used in every method. The model with no outer waters uses the form from which that cluster was begun, which needn't be its own lowest. Except under its clusters, a species is described below as it is with no outer waters.", "outer_waters": "The learned potential searched about 250 arrangements of the outer waters on that form, and B3LYP-D4 relaxed the whole of the likeliest cluster in which the solute keeps its protons and ligands. Its vibrations are from one-sided differences of DFT's forces, less the potential's estimate of their anharmonic error. A solute X has the chemical potential of X(H₂O)₁₂, less that of (H₂O)₁₂ at a twelfth of the liquid's concentration. One minimum so stands for the liquid's many arrangements. Bound waters may come off as it relaxes, which leaves more than 12 outer ones, and those further ones are subtracted at water's own chemical potential. The solute's conformation isn't searched again among the waters, so it may keep an inner hydrogen bond that they would really open. A free ligand, or an ion with only water's ligands, usually has the mean of two or three independent searches. Any CCSD(T) value with outer waters is ωB97M-V's, plus what CCSD(T) changes in the reaction without them, in which each proton is for this counted as H₃O⁺ less H₂O. There is none if a species has another form among the waters.", "free_energies": "All methods share the terms for nuclear motion: a rigid rotor with B3LYP-D4's unscaled harmonic vibrations, from differences of its forces, with Grimme's free-rotor entropy for modes under about 100 cm⁻¹. Small imaginary wavenumbers, which waters' nearly free turns often give, count as real. The terms include the spin's multiplicity and the symmetry number, which for a complex and its clusters is that of its donors on the nearest ideal polyhedron, halved if it's chiral and its ligand isn't. A linear complex has the whole molecule's, if that is larger. Other forms, conformers and orbital degeneracy aren't counted. Solutes are at 1 mol/L, and water is the pure liquid.", "energies": "Final energies are single points by PySCF, in the def2-TZVPD basis with density fitting, in SMD's continuum of water at 25 °C, with SMD18's radii for Br and I and at least 2 Å for each metal. Elements past Kr have def2's scalar-relativistic core potentials, and there is no other relativity, no spin–orbit coupling and no counterpoise correction. The second continuum is C-PCM, with 1.2 times the van der Waals radii (1.32 Å for H, and at least 2.4 Å for metals) and no surface tensions. The values in a vacuum are on the same structures. There most ions with two or more negative charges don't bind their last electrons, which only the basis holds in. Open shells are unrestricted. Several fillings of the centre's open shell were tried where its levels lie close.", "water": "With outer waters, a water molecule's chemical potential is the step from (H₂O)₁₂ to (H₂O)₁₃, by the means of about 16 searches of each. Without them, it's that of one molecule in the continuum, at 55.34 mol/L.", "properties": "Charges, spins and Wiberg's bond orders are of ωB97M-V's orbitals in SMD, in intrinsic atomic orbitals that are built on the free atoms' Hartree–Fock orbitals. The frontier levels are that calculation's too, where the lowest empty one is often a diffuse state, and the dipole is about the centre of mass.", "tests": "Of 464 species that were searched again with twice the starts, 13 came out over 14 kJ/mol lower with outer waters, which is 2.5 powers of ten in a constant, and 13 as much higher. The largest fall was 25 kJ/mol. Of 925 searches of outer waters on ions that had several, 1 ended over 25 kJ/mol above their middle one, or the lower of two. Such a stray is left out, but wouldn't be noticed in a complex with a ligand, which nearly always has only one. In 189 reactions with no outer waters, ωB97M-V/def2-QZVPPD was 2.9 kJ/mol from the main method on average (4.2% of their free energies' mean size). In 189 reactions with no outer waters, ωB97M-V by Psi4 was 0.9 kJ/mol from the main method on average (1.3% of their free energies' mean size).", "runs": "The runs below include those on rival forms, whose warnings needn't apply to the forms that are used."}, "results": [{"model": "with 12 outer waters", "equation": "[Ru(OH)₄(H₂O)₂] + C₄H₆O₆ ⇌ [Ru(C₄H₃O₆)(OH)(H₂O)₂] + 3 H₂O", "known_error": "We found too few measured constants of this sort to check it. As a rough guide, this is the check of our binding constants. Against 553 binding constants that were measured, or follow from measured constants, ωB97M-V's values with 12 outer waters were 2.5 powers of ten off on average (50% of their mean size), with a mean error of +1.8.", "scatter": "Independent searches of one solute's outer waters scatter by about 6 kJ/mol, which here is a standard deviation of about 1.4 in the value.", "log₁₀ K of exchange": {"ωB97M-V": 6.7, "PBE0-D3(BJ)": 9.0, "r²SCAN-D4": 7.5}, "agreement": "The 3 methods agree in sign, and span 2.3, or 34% of ωB97M-V's value. They share the structures and the model of the water, whose errors aren't in that spread."}, {"model": "with no outer waters", "equation": "[Ru(OH)₄(H₂O)₂] + C₄H₆O₆ ⇌ [Ru(C₄H₃O₆)(OH)(H₂O)₂] + 3 H₂O", "known_error": "We found too few measured constants of this sort to check it. As a rough guide, this is the check of our binding constants. Against 553 binding constants that were measured, or follow from measured constants, ωB97M-V's values with no outer waters were 9.3 powers of ten off on average (185% of their mean size), with a mean error of +9.3.", "log₁₀ K of exchange": {"ωB97M-V": 13.0, "PBE0-D3(BJ)": 13.9, "r²SCAN-D4": 13.8, "LC-ωPBE-D3(BJ)": 14.3}, "agreement": "The 4 methods agree in sign, and span 1.3, or 10% of ωB97M-V's value. They share the structures and the model of the water, whose errors aren't in that spread.", "in_another_continuum": {"ωB97M-V in C-PCM": 12.6}}], "free_energy's_parts_kJ_per_mol": {"ωB97M-V energy in a vacuum": 32.2, "ωB97M-V SMD solvation": -68.0, "B3LYP-D4 nuclear motion, with spin and symmetry": -38.6, "total with no outer waters": -74.4, "ωB97M-V change to the model with outer waters": 36.4, "total with 12 outer waters": -38.0}, "species": [{"species": "[Ru(OH)₄(H₂O)₂]", "spin": "triplet", "spins_tried": ["triplet", "singlet"], "ωB97M-V_⟨S²⟩": 2.009, "coordination_number": 6, "shape": "octahedral", "opposite_each_other": ["H₂O and OH", "H₂O and OH", "OH and OH"], "bonds_to_the_centre": [{"donor": "OH", "B3LYP-D4_lengths_Å": [1.929, 1.934, 1.95, 1.952], "ωB97M-V_bond_orders": [0.72, 0.7, 0.64, 0.62]}, {"donor": "H₂O", "B3LYP-D4_lengths_Å": [2.162, 2.179], "ωB97M-V_bond_orders": [0.24, 0.23]}], "ωB97M-V_charges_e": {"Ru": 1.66, "OH, on average": -0.5, "H₂O, on average": 0.17}, "ωB97M-V_spin_on_the_centre": 1.62, "most_positive_proton": {"on": "O", "ωB97M-V_charge_e": 0.441, "B3LYP-D4_bond_length_Å": 0.972}, "ωB97M-V_levels_eV": {"highest filled": -9.593, "lowest empty": -0.676}, "ωB97M-V_dipole_D": 7.55, "ωB97M-V_SMD_solvation_energy_kJ_per_mol": -168.4, "B3LYP-D4_zero_point_energy_kJ_per_mol": 272.6, "symmetry_number": 2, "searched": {"relaxations by the learned potential": 660, "constitutions ranked by DFT": 35, "forms that DFT began to relax": 18}, "other_forms": [{"form": "[Ru(OH)₄(H₂O)]", "spin": "singlet", "shape": "trigonal bipyramidal", "donors": {"OH": 4, "H₂O": 1}, "free_energy_above_it_with_no_outer_waters_kJ_per_mol": {"ωB97M-V": -3.7, "PBE0-D3(BJ)": -0.7, "r²SCAN-D4": 13.5, "LC-ωPBE-D3(BJ)": 5.0}}, {"form": "[Ru(OH)₄(H₂O)₂]", "spin": "singlet", "shape": "octahedral", "donors": {"OH": 4, "H₂O": 2}, "free_energy_above_it_with_no_outer_waters_kJ_per_mol": {"ωB97M-V": 23.1, "PBE0-D3(BJ)": 33.4, "r²SCAN-D4": 35.5, "LC-ωPBE-D3(BJ)": 38.4}}], "forms_compared_with_outer_waters": {"about": "Each is from its own search, and as DFT left it. Their free energies are by ωB97M-V and the learned potential's vibrations, and are unsure by about 10 kJ/mol. ", "forms": [{"form": "[Ru(OH)₄(H₂O)₂]", "spin": "triplet", "shape": "octahedral", "donors": {"OH": 4, "H₂O": 2}, "free_energy_kJ_per_mol": 0}, {"form": "[Ru(OH)₄(H₂O)]", "spin": "singlet", "shape": "trigonal bipyramidal", "donors": {"OH": 4, "H₂O": 1}, "free_energy_kJ_per_mol": 35}]}, "its_clusters_with_outer_waters": [{"hydrogen_bonds_given_to_the_outer_waters": 7, "hydrogen_bonds_taken_from_them": 6, "ωB97M-V_charge_on_them_e": -0.02, "B3LYP-D4_bonds_to_the_centre_Å": {"OH": [1.943, 1.949, 1.969, 1.976], "H₂O": [2.1, 2.101]}, "ωB97M-V_chemical_potential_less_that_with_no_outer_waters_kJ_per_mol": -36.6}, {"hydrogen_bonds_given_to_the_outer_waters": 7, "hydrogen_bonds_taken_from_them": 7, "ωB97M-V_charge_on_them_e": -0.07, "B3LYP-D4_bonds_to_the_centre_Å": {"OH": [1.931, 1.963, 1.969, 1.979], "H₂O": [2.084, 2.101]}, "ωB97M-V_chemical_potential_less_that_with_no_outer_waters_kJ_per_mol": -42.4}]}, {"species": "C₄H₆O₆", "spin": "singlet", "the_ligands'_movable_protons_are_on": {"carboxyl O": 2, "alcohol O": 2}, "most_positive_proton": {"on": "O", "ωB97M-V_charge_e": 0.438, "B3LYP-D4_bond_length_Å": 0.977}, "ωB97M-V_most_negative_donor's_charge_e": -0.63, "ωB97M-V_levels_eV": {"highest filled": -10.452, "lowest empty": 0.773}, "ωB97M-V_dipole_D": 5.71, "ωB97M-V_SMD_solvation_energy_kJ_per_mol": -78.4, "B3LYP-D4_zero_point_energy_kJ_per_mol": 299.2, "symmetry_number": 1, "searched": {"relaxations by the learned potential": 220, "constitutions ranked by DFT": 1, "forms that DFT began to relax": 5}, "its_clusters_with_outer_waters": [{"hydrogen_bonds_given_to_the_outer_waters": 3, "hydrogen_bonds_taken_from_them": 6, "ωB97M-V_charge_on_them_e": 0.05, "ωB97M-V_chemical_potential_less_that_with_no_outer_waters_kJ_per_mol": 4.9}, {"hydrogen_bonds_given_to_the_outer_waters": 4, "hydrogen_bonds_taken_from_them": 5, "ωB97M-V_charge_on_them_e": 0.13, "ωB97M-V_chemical_potential_less_that_with_no_outer_waters_kJ_per_mol": 5.6}, {"hydrogen_bonds_given_to_the_outer_waters": 3, "hydrogen_bonds_taken_from_them": 4, "ωB97M-V_charge_on_them_e": 0.14, "ωB97M-V_chemical_potential_less_that_with_no_outer_waters_kJ_per_mol": -3.9}]}, {"species": "[Ru(C₄H₃O₆)(OH)(H₂O)₂]", "spin": "triplet", "spins_tried": ["triplet", "singlet"], "ωB97M-V_⟨S²⟩": 2.009, "coordination_number": 6, "shape": "octahedral", "opposite_each_other": ["H₂O and alcohol O of C₄H₃O₆", "H₂O and carboxyl O of C₄H₃O₆", "OH and carboxyl O of C₄H₃O₆"], "bonds_to_the_centre": [{"donor": "alcohol O of C₄H₃O₆", "B3LYP-D4_lengths_Å": [1.901], "ωB97M-V_bond_orders": [0.8]}, {"donor": "carboxyl O of C₄H₃O₆", "B3LYP-D4_lengths_Å": [1.986, 2.03], "ωB97M-V_bond_orders": [0.52, 0.4]}, {"donor": "OH", "B3LYP-D4_lengths_Å": [1.896], "ωB97M-V_bond_orders": [0.81]}, {"donor": "H₂O", "B3LYP-D4_lengths_Å": [2.103, 2.121], "ωB97M-V_bond_orders": [0.3, 0.27]}], "ωB97M-V_charges_e": {"Ru": 1.63, "C₄H₃O₆": -1.66, "H₂O, on average": 0.21, "OH": -0.38}, "ωB97M-V_spin_on_the_centre": 1.57, "the_ligands'_movable_protons_are_on": {"alcohol O": 1}, "most_positive_proton": {"on": "O", "ωB97M-V_charge_e": 0.451, "B3LYP-D4_bond_length_Å": 0.974}, "ωB97M-V_levels_eV": {"highest filled": -9.806, "lowest empty": -1.705}, "ωB97M-V_dipole_D": 16.97, "ωB97M-V_SMD_solvation_energy_kJ_per_mol": -222.4, "B3LYP-D4_zero_point_energy_kJ_per_mol": 382.5, "symmetry_number": 1, "searched": {"relaxations by the learned potential": 528, "constitutions ranked by DFT": 64, "forms that DFT began to relax": 18}, "other_forms": [{"form": "[Ru(C₄H₄O₆)(OH)₂(H₂O)₂]", "spin": "singlet", "shape": "octahedral", "donors": {"carboxyl O of C₄H₄O₆": 1, "alcohol O of C₄H₄O₆": 1, "H₂O": 2, "OH": 2}, "the_ligands'_movable_protons_are_on": {"alcohol O": 1, "carboxyl O": 1}, "free_energy_above_it_with_no_outer_waters_kJ_per_mol": {"ωB97M-V": 16.2, "PBE0-D3(BJ)": 27.7, "r²SCAN-D4": 28.6, "LC-ωPBE-D3(BJ)": 34.9}}, {"form": "[Ru(C₄H₄O₆)(OH)₂(H₂O)]", "spin": "singlet", "shape": "trigonal bipyramidal", "donors": {"carboxyl O of C₄H₄O₆": 1, "alcohol O of C₄H₄O₆": 1, "OH": 2, "H₂O": 1}, "the_ligands'_movable_protons_are_on": {"alcohol O": 1, "carboxyl O": 1}, "free_energy_above_it_with_no_outer_waters_kJ_per_mol": {"ωB97M-V": 9.1, "PBE0-D3(BJ)": 15.3, "r²SCAN-D4": 29.0, "LC-ωPBE-D3(BJ)": 19.7}}], "B3LYP-D4_harmonic_wavenumbers_cm⁻¹": "62 78 89 121 136 150 161 176 196 206 212 248 251 262 313 314 332 348 378 388 396 426 444 518 526 568 578 608 642 649 740 766 789 808 862 875 877 965 1039 1070 1130 1191 1266 1288 1298 1311 1365 1410 1591 1609 1665 1719 3005 3101 3697 3706 3716 3736 3780 3792", "B3LYP-D4_atoms_Å": "Ru 0.000 0.000 0.000; O 0.643 -1.204 -1.443; C 1.604 -0.657 -2.159; O 2.147 -1.230 -3.091; C 1.940 0.776 -1.726; O 1.618 0.932 -0.357; C 1.126 1.817 -2.532; O 1.592 1.872 -3.858; C -0.399 1.608 -2.497; O -0.936 1.083 -1.439; O -1.062 1.987 -3.461; H 3.010 0.976 -1.884; H 1.296 2.781 -2.014; O -1.820 -1.042 0.322; O 0.746 -1.078 1.370; O -0.634 1.412 1.423; H 0.839 2.138 -4.417; H -1.599 1.512 1.517; H 1.714 -1.007 1.432; H -0.280 2.308 1.276; H -2.403 -0.711 1.028; H -2.379 -1.169 -0.464", "forms_compared_with_outer_waters": {"about": "Each is from its own search, and as DFT left it. Their free energies are by ωB97M-V and the learned potential's vibrations, and are unsure by about 10 kJ/mol. ", "forms": [{"form": "[Ru(C₄H₃O₆)(OH)(H₂O)₂]", "spin": "triplet", "shape": "octahedral", "donors": {"carboxyl O of C₄H₃O₆": 2, "alcohol O of C₄H₃O₆": 1, "H₂O": 2, "OH": 1}, "the_ligands'_movable_protons_are_on": {"alcohol O": 1}, "free_energy_kJ_per_mol": 0}, {"form": "[Ru(C₄H₄O₆)(OH)₂(H₂O)₂]", "spin": "singlet", "shape": "octahedral", "donors": {"carboxyl O of C₄H₄O₆": 1, "alcohol O of C₄H₄O₆": 1, "H₂O": 2, "OH": 2}, "the_ligands'_movable_protons_are_on": {"alcohol O": 1, "carboxyl O": 1}, "free_energy_kJ_per_mol": 10}]}, "its_clusters_with_outer_waters": [{"hydrogen_bonds_given_to_the_outer_waters": 5, "hydrogen_bonds_taken_from_them": 6, "ωB97M-V_charge_on_them_e": 0.18, "B3LYP-D4_bonds_to_the_centre_Å": {"alcohol O of C₄H₃O₆": [1.919], "carboxyl O of C₄H₃O₆": [2.001, 2.027], "OH": [1.902], "H₂O": [2.059, 2.106]}, "ωB97M-V_chemical_potential_less_that_with_no_outer_waters_kJ_per_mol": -28.0}], "the_first_cluster's_B3LYP-D4_atoms_Å": "Ru 0.000 0.000 0.000; O 0.962 -1.576 -0.771; C 2.005 -1.220 -1.477; O 2.784 -2.032 -1.968; C 2.159 0.298 -1.628; O 1.604 0.930 -0.494; C 1.431 0.826 -2.888; O 2.099 0.396 -4.049; C -0.065 0.479 -2.953; O -0.734 0.349 -1.857; O -0.593 0.380 -4.066; H 3.225 0.553 -1.719; H 1.462 1.930 -2.797; O -1.790 -1.039 0.391; O 0.629 -0.439 1.740; O -0.937 1.719 0.639; H 1.445 0.375 -4.769; H -1.725 1.525 1.224; H 1.602 -0.686 1.751; H -0.338 2.399 1.105; H -2.424 -0.499 0.932; H -2.273 -1.383 -0.435; O -2.525 -0.192 4.417; H -2.150 0.422 5.066; H -1.801 -0.847 4.217; O -1.978 3.229 -1.522; H -1.578 2.712 -0.791; H -2.162 4.100 -1.140; O -1.736 -3.555 1.718; H -1.768 -2.719 1.207; H -2.664 -3.812 1.830; O 0.710 1.413 3.786; H -0.125 1.353 4.276; H 0.629 0.735 3.073; O -2.946 -2.048 -1.692; H -3.116 -1.406 -2.438; H -3.803 -2.454 -1.495; O 3.195 -1.161 1.751; H 3.296 -2.035 1.298; H 3.528 -1.301 2.650; O -3.316 -0.266 -3.687; H -2.383 -0.027 -3.884; H -3.670 0.511 -3.190; O 3.480 -3.530 0.359; H 2.797 -4.174 0.600; H 3.224 -3.217 -0.533; O -2.994 0.761 1.974; H -2.862 0.476 2.923; H -3.894 1.114 1.904; O -0.594 -1.944 3.695; H -0.132 -1.408 3.008; H -1.041 -2.638 3.162; O -4.261 1.867 -2.202; H -4.625 1.518 -1.375; H -3.457 2.377 -1.929; O 0.605 3.352 1.909; H 0.152 4.157 2.202; H 0.687 2.780 2.716"}], "run_times": ["a search by a learned potential (OrbMol-v2, with a cheap continuum), with single points by B3LYP-D4 in C-PCM water in PySCF, 3 runs (3 to 18 atoms): 18 to 158 s each on 8 vCPUs (AMD EPYC).", "relaxation of the likeliest forms by B3LYP-D4 in C-PCM water, in PySCF, 5 runs (15 to 25 atoms): 127 to 1,032 s each on 8 vCPUs (AMD EPYC, Intel Xeon).", "a search by a learned potential (OrbMol-v2, with a cheap continuum), with single points and forces by B3LYP-D4 in C-PCM water in PySCF, 3 runs (15 atoms): 123 to 174 s each on 8 vCPUs (AMD EPYC, Intel Xeon).", "relaxation of the likeliest forms by B3LYP-D4 in C-PCM water, in PySCF, 2 runs (3 to 12 atoms): 17 to 244 s each on 4 vCPUs (AMD EPYC, Intel Xeon).", "vibrations by B3LYP-D4 in C-PCM water, in PySCF, 2 runs (3 to 12 atoms): 5 to 330 s each on 4 vCPUs (AMD EPYC).", "def2-TZVPD single points in PySCF, in four functionals in SMD water, and in ωB97M-V also in C-PCM and a vacuum, 17 runs (3 to 22 atoms): 11 to 2,388 s each on 4 vCPUs (AMD EPYC, Intel Xeon).", "vibrations by B3LYP-D4 in C-PCM water, in PySCF, 6 runs (15 to 25 atoms): 182 to 1,239 s each on 16 vCPUs (AMD EPYC).", "a search of outer waters by a learned potential (OrbMol-v2, with a cheap continuum), 9 runs (48 to 61 atoms): 419 to 1,247 s each on 32 vCPUs (AMD EPYC, Intel Xeon).", "relaxation with outer waters by B3LYP-D4 in C-PCM water, in PySCF, 7 runs (48 to 52 atoms): 500 to 1,527 s each on 16 vCPUs (AMD EPYC, Intel Xeon).", "def2-TZVPD single points in PySCF, in three functionals in SMD water, 7 runs (48 to 52 atoms): 994 to 1,469 s each on 16 vCPUs (AMD EPYC, Intel Xeon).", "vibrations with outer waters by B3LYP-D4 in C-PCM water, in PySCF, 17 runs (51 to 58 atoms): 1,365 to 2,408 s each on 32 vCPUs (AMD EPYC, Intel Xeon).", "a search by a learned potential (OrbMol-v2, with a cheap continuum), with single points by B3LYP-D4 in C-PCM water in PySCF (16 atoms): 230 s on 16 vCPUs (AMD EPYC).", "a search by a learned potential (OrbMol-v2, with a cheap continuum), with single points and forces by B3LYP-D4 in C-PCM water in PySCF, 2 runs (28 atoms): 1,671 to 2,125 s each on 16 vCPUs (Intel Xeon).", "relaxation of the likeliest forms by B3LYP-D4 in C-PCM water, in PySCF, 2 runs (28 atoms): 1,015 to 3,400 s each on 16 vCPUs (AMD EPYC, Intel Xeon).", "def2-TZVPD single points in PySCF, in four functionals in SMD water, and in ωB97M-V also in C-PCM and a vacuum, 5 runs (25 atoms): 895 to 1,182 s each on 8 vCPUs (AMD EPYC, Intel Xeon).", "relaxation with outer waters by B3LYP-D4 in C-PCM water, in PySCF, 2 runs (58 to 61 atoms): 1,171 to 1,918 s each on 32 vCPUs (AMD EPYC).", "def2-TZVPD single points in PySCF, in three functionals in SMD water, 2 runs (58 to 61 atoms): 1,543 to 1,744 s each on 32 vCPUs (AMD EPYC)."]}